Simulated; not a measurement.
{"title": "Condensation, on amorphous SiO₂ with 4.1 OH per nm²: first AlMe₃ monomer binds at O–H and loses Me as CH₄; then H₂O replaces the grafted group's Me with OH, releasing CH₄ (twice); and in this step the grafted group loses OH as H₂O to another O–H", "sort": "condensation", "process": "Steps of this sort occur in a film's cross-linking during atomic layer deposition. These molecules and this surface are one of many combinations that were calculated for comparison, and need not be a working process.", "equation": "O–H* + O–Al(OH)₂* → (O)₂Al(OH)* + H₂O", "notation": "A star marks what is bound to the surface. The atoms before a grafted atom count the surface's hydrogens that its ligands have taken, and it may be bonded to more. Me is methyl.", "surface": "amorphous SiO₂ with 4.1 OH per nm², carrying the product of O–H* + AlMe₃ → O–AlMe₂* + CH₄, and then of O–AlMe₂* + H₂O → O–AlMe(OH)* + CH₄, and then of O–AlMe(OH)* + H₂O → O–Al(OH)₂* + CH₄. Its Al atom is bonded to one O and one OH of the face's own", "molecules": ["AlMe₃, trimethylaluminium (TMA)", "H₂O, water"], "series": [{"series": "on several surfaces: first AlMe₃ monomer binds at X–H and loses Me as CH₄; then H₂O replaces the grafted group's Me with OH, releasing CH₄ (twice); and in this step the grafted group loses OH as H₂O to another X–H", "what_changes": "the surface", "here": "amorphous SiO₂ with 4.1 OH per nm²"}, {"series": "on amorphous SiO₂ with 4.1 OH per nm²: first MMe₃ binds at O–H and loses Me as CH₄; then H₂O replaces the grafted group's Me with OH, releasing CH₄ (twice); and in this step the grafted group loses OH as H₂O to another O–H", "what_changes": "the central atom M", "here": "Al"}], "method": {"slab": "The slab was cut from a glass that the learned potential PET-MAD-S 1.6 quenched from the melt, and that r²SCAN+rVV10 relaxed to zero stress. Its lower part is held, and the cut bonds there are capped with H or OH. That potential chose which silanols to condense, and annealed the top, and r²SCAN+rVV10 then chose among several forms. This is one patch of 1.5 nm² of one glass, whose sites differ from each other and from other patches'. It has strained small rings, and hollows about 5 Å deep. The first exchange was kept to silanols with another Si's within 3.2 Å, so that a second is in reach. For this record DFT relaxed all but the 34 held atoms of the slab's 105 (AlSi₂₉H₁₃O₆₂), in a periodic cell of 12.05 by 12.04 Å at 91° (1.45 nm²) that is 25 Å high. Any DFT that went into making the slab beforehand, as for its lattice constants, was done in our DFT code, another plane-wave PAW code.", "dft": "Plane-wave PAW DFT in VASP 6.6.1, with a cutoff of 500 eV, the Γ point alone, Gaussian smearing of 0.01 eV and a dipole correction. Each gas is one molecule in a box, at the same cutoff. The PAW datasets are VASP's Al, H_GW, O_GW_new and Si, whose projectors are applied in real space on slabs. Structures were converged on r²SCAN+rVV10's own forces, to 0.03 eV/Å unless a doubt says otherwise, by our optimiser, in which a learned potential only chooses the next point. Each energy is then a single point from a fresh start, with its total moment held at a whole number. Where a closed shell on a slab had orbitals that polarise easily, or a narrow gap, a start with opposed moments was tried too, and a triplet if that won, if the gap was narrow or, in r²SCAN+rVV10, if one atom had filled and empty levels close together. A molecule with a small gap was tried at other total moments. Other methods began from r²SCAN+rVV10's moments, and on a slab kept an open shell's total. The lowest state is given, and that search can miss a lower one. The values in HSE06-D3(BJ), rev-vdW-DF2 and RPBE are such single points on r²SCAN+rVV10's structures, and not those methods' own minima or saddles. RPBE has no dispersion term, so can put a state that dispersion binds, as it does a large adsorbed molecule, far too high. Short launches in RPBE start each run, seed its spins, and print the charges of r²SCAN+rVV10's orbitals, which they then hold still. Their energies and forces, of which VASP can warn, aren't used.", "search": "Paths were searched with the potential PET-MAD (PET-MAD-S 1.6, learned from r²SCAN without spin), with D3(BJ) added. From 10 choices of reacting atoms it relaxed 200 poses with the bonds half made, tried to climb from 32 of them to saddles, and drove the bonds from 20 other starts, and found 44 paths, repeats included. The choices were of these sorts: at an OH bonded to one Al and one Si, with that group's own hydrogen; at an OH bonded to one Si, with that group's own hydrogen; at an OH bonded to one Al and one Si, with the proton of a neighbour, an OH bonded to one Si. A second learned potential made 182 further searches for saddles. 9 of the lowest paths were then tried in DFT. The record gives one that runs downhill from the gas if there is one, and otherwise the lowest, preferring those without side reactions. Each saddle has a negative curvature in DFT, and was followed down on both sides. A lower path, or another reaction altogether, may exist.", "clusters": "A value “on a cluster” is the slab's in HSE06-D3(BJ), plus the named method's less HSE06-D3(BJ)'s on H7AlO4Si, which is cut from each structure around the reacting atoms, with H on its 4 cut bonds. A gas is its own cluster. Those runs are PySCF's, all-electron and scalar-relativistic (X2C), with density fitting and no counterpoise correction. The functionals are in x2c-TZVPPall with added diffuse functions, and the VV10 and rVV10 terms are evaluated on densities that were converged without them. CCSD(T) is on restricted Hartree–Fock orbitals in x2c-TZVPPall, with a frozen core, and without the empty natural orbitals that MP2 and HSE06 hardly fill. MP2 adds those orbitals and the step to x2c-QZVPPall with diffuse functions, without extrapolating. Whatever the cluster leaves out, such as most of a molecule's binding by dispersion, stays the hybrid's. As a test of the cut, the change from r²SCAN+rVV10 to HSE06-D3(BJ) in the barrier differs by 0.01 eV between cluster and slab, or 1% of that value. In six other cases, ωB97M-V's values on a cluster lay a mean 0.07 eV (6%) from its values on the whole slab in our DFT code, mostly binding more, and 0.19 eV (25%) for one adsorption.", "zero_point_terms": "They are harmonic, from the vibrations of 9 atoms at and around the reacting bonds, with all the others held. Each is for r²SCAN+rVV10's own states, and needn't suit a method whose value is between others. DFT's are from central differences of 0.03 Å, which soften the turning of an X–H, so that a free H₂'s or HF's reads up to about 200i cm⁻¹. "}, "known_errors": ["This sort of step hasn't been checked against measurements. Where 17 of our saddles' energies from the gas were set against experiments, mostly for small molecules on silicon and metals, r²SCAN+rVV10 was off by 0.38 eV on average (70% of their mean size), and too low in 16. On the same structures the error was 0.30 eV (55%) in rev-vdW-DF2, 0.28 eV (51%) in RPBE. These checks, and any counts of repeated searches, are from calculations in our DFT code, another code. On our DFT code's structures for 81 cases, VASP's barriers and energies differed from that code's by a mean 0.016 eV in r²SCAN+rVV10 (1.4% of their mean size), by 0.009 eV or less in HSE06-D3(BJ) and RPBE (under 1%), and by 0.031 eV in rev-vdW-DF2 (3%). In the 38 quickest of 64 cases that were repeated whole, r²SCAN+rVV10's values differed by a median 0.013 eV (1%). But three of those searches ended with another path or site, and had values up to fourfold, or 1.5 eV, apart.", "In 97 random steps of this kind, searched with one potential, a second search with twice the tries found a path more than 0.1 eV lower, or one with no barrier, in 16, where barriers averaged 0.9 eV. Three slower ones hadn't ended, and neither search can find a mechanism that wasn't among its routes.", "In our DFT code, a finer k-mesh moved barriers and reaction energies by under 0.01 eV on average (under 1%), and by 0.17 eV at most.", "Energies are electronic ones, extrapolated to no smearing, with no zero-point, thermal or entropy terms and no spin–orbit coupling. They hold for this slab and coverage, and the slab's size wasn't varied for this case."], "reacting_bonds": {"site_and_mechanism": "at an OH bonded to one Al and one Si, with that group's own hydrogen", "bonds_to_form": ["H98–O104"], "bonds_to_break": ["O96–H98"], "bonds_free_to_break_or_stay": ["Al100–O104"]}, "outcome": "One saddle was found on the path. The path's largest rise is from the surface before the step to the products apart.", "values": [{"quantity": "barrier", "definition": "The energy of the saddle less that of the surface before the step. The path itself starts 0.25 eV above the latter, and no barrier between those two was calculated.", "eV": {"r²SCAN+rVV10": 0.59, "CCSD(T) on a cluster": 0.73, "HSE06-D3(BJ)": 0.61, "rev-vdW-DF2": 0.58, "RPBE": 0.61, "ωB97M-V on a cluster": 0.7}, "agreement": "The slab's 3 methods with dispersion span 0.03 eV, or 5% of r²SCAN+rVV10's value.", "zero_point_term_to_add_eV": {"r²SCAN+rVV10": -0.09}}, {"quantity": "reverse barrier", "definition": "The energy of the saddle less that of the path's end.", "eV": {"r²SCAN+rVV10": 0.59, "CCSD(T) on a cluster": 0.7, "HSE06-D3(BJ)": 0.59, "rev-vdW-DF2": 0.53, "RPBE": 0.54, "ωB97M-V on a cluster": 0.67}, "agreement": "The slab's 3 methods with dispersion span 0.06 eV, or 10% of r²SCAN+rVV10's value.", "zero_point_term_to_add_eV": {"r²SCAN+rVV10": -0.11}}, {"quantity": "largest rise", "definition": "Each method's own largest rise from one state to a later one, between the reactants and the products, among the states that it calculated. In r²SCAN+rVV10 it's from the surface before the step to the products apart.", "eV": {"r²SCAN+rVV10": 1.59, "CCSD(T) on a cluster": 1.52, "HSE06-D3(BJ)": 1.5, "rev-vdW-DF2": 1.49, "RPBE": 1.23, "ωB97M-V on a cluster": 1.53}, "agreement": "The slab's 3 methods with dispersion span 0.10 eV, or 6% of r²SCAN+rVV10's value.", "zero_point_term_to_add_eV": {"r²SCAN+rVV10": -0.09}}, {"quantity": "reaction energy", "definition": "The energy of the products apart less that of the surface before the step. It's negative where the step releases energy. The surface after was relaxed from this path's end, and may not be in its lowest form.", "eV": {"r²SCAN+rVV10": 1.59, "CCSD(T) on a cluster": 1.52, "HSE06-D3(BJ)": 1.5, "rev-vdW-DF2": 1.49, "RPBE": 1.23, "ωB97M-V on a cluster": 1.53}, "agreement": "The slab's 3 methods with dispersion agree on the sign, and span 0.10 eV, or 6% of r²SCAN+rVV10's value. RPBE, without dispersion, has the same sign as r²SCAN+rVV10.", "zero_point_term_to_add_eV": {"r²SCAN+rVV10": -0.09}}, {"quantity": "reaction energy to the lowest product found", "definition": "The same equation's energy, to the lowest product of a separate search over sites and conformers, which a learned potential proposed and DFT relaxed. No path to that product was calculated. This case's series take this value. Its route or site, before it relaxed: at an OH bonded to one Si, with that group's own hydrogen. In it O94 is bonded to Si72 and Al100; Al100 is bonded to O97, O104, O94, O96 and Si72.", "eV": {"r²SCAN+rVV10": 1.29, "HSE06-D3(BJ)": 1.25, "rev-vdW-DF2": 1.22, "RPBE": 0.98}, "agreement": "The slab's 3 methods with dispersion agree on the sign, and span 0.07 eV, or 5% of r²SCAN+rVV10's value. RPBE, without dispersion, has the same sign as r²SCAN+rVV10."}, {"quantity": "reaction energy before anything leaves", "definition": "The energy of the path's end less that of the surface before the step.", "eV": {"r²SCAN+rVV10": 0.0, "CCSD(T) on a cluster": 0.03, "HSE06-D3(BJ)": 0.02, "rev-vdW-DF2": 0.05, "RPBE": 0.06, "ωB97M-V on a cluster": 0.03}, "agreement": "The slab's 3 methods with dispersion span 0.05 eV.", "zero_point_term_to_add_eV": {"r²SCAN+rVV10": 0.03}}, {"quantity": "desorption energy of what leaves", "definition": "The energy of the products apart less that of the path's end. It includes the surface's relaxation afterwards, and no barrier to it was searched for.", "eV": {"r²SCAN+rVV10": 1.59, "CCSD(T) on a cluster": 1.49, "HSE06-D3(BJ)": 1.48, "rev-vdW-DF2": 1.44, "RPBE": 1.17, "ωB97M-V on a cluster": 1.5}, "agreement": "The slab's 3 methods with dispersion agree on the sign, and span 0.15 eV, or 9% of r²SCAN+rVV10's value. RPBE, without dispersion, has the same sign as r²SCAN+rVV10.", "zero_point_term_to_add_eV": {"r²SCAN+rVV10": -0.11}}], "rate_constants": {"about": "log₁₀ of rates in s⁻¹ over one saddle at one site, by harmonic transition-state theory. Each takes its method's energies, and r²SCAN+rVV10's quantum vibrations of the atoms that the zero-point terms cover, with those under 50 cm⁻¹ raised to that. The spread is that of the methods with dispersion. It isn't the whole error, since tunnelling, other paths, anharmonic motion and the other atoms' entropy are left out. None is given where a barrier is too low for the theory, or from a molecule that the method binds by under 3kT. They haven't been checked against measurements, and aren't rates of growth or etching.", "tables": [{"of": "From the surface before the step over the saddle. The products lie above this saddle, so the whole step can be far slower.", "rates": [{"celsius": 100, "log10_per_second": {"r²SCAN+rVV10": 5.5, "CCSD(T) on a cluster": 3.7, "HSE06-D3(BJ)": 5.3, "rev-vdW-DF2": 5.7, "RPBE": 5.3, "ωB97M-V on a cluster": 4.1}, "spread_in_decades": 2.0}, {"celsius": 200, "log10_per_second": {"r²SCAN+rVV10": 7.0, "CCSD(T) on a cluster": 5.5, "HSE06-D3(BJ)": 6.8, "rev-vdW-DF2": 7.1, "RPBE": 6.8, "ωB97M-V on a cluster": 5.8}, "spread_in_decades": 1.6}, {"celsius": 300, "log10_per_second": {"r²SCAN+rVV10": 7.9, "CCSD(T) on a cluster": 6.7, "HSE06-D3(BJ)": 7.8, "rev-vdW-DF2": 8.0, "RPBE": 7.8, "ωB97M-V on a cluster": 7.0}, "spread_in_decades": 1.3}, {"celsius": 400, "log10_per_second": {"r²SCAN+rVV10": 8.6, "CCSD(T) on a cluster": 7.6, "HSE06-D3(BJ)": 8.5, "rev-vdW-DF2": 8.7, "RPBE": 8.5, "ωB97M-V on a cluster": 7.8}, "spread_in_decades": 1.1}]}, {"of": "Backwards from the path's end over the saddle. The molecule can desorb instead, so this doesn't rank gases by how readily they react.", "rates": [{"celsius": 100, "log10_per_second": {"r²SCAN+rVV10": 5.6, "CCSD(T) on a cluster": 4.1, "HSE06-D3(BJ)": 5.6, "rev-vdW-DF2": 6.5, "RPBE": 6.2, "ωB97M-V on a cluster": 4.5}, "spread_in_decades": 2.4}, {"celsius": 200, "log10_per_second": {"r²SCAN+rVV10": 6.9, "CCSD(T) on a cluster": 5.8, "HSE06-D3(BJ)": 6.9, "rev-vdW-DF2": 7.6, "RPBE": 7.4, "ωB97M-V on a cluster": 6.1}, "spread_in_decades": 1.8}, {"celsius": 300, "log10_per_second": {"r²SCAN+rVV10": 7.8, "CCSD(T) on a cluster": 6.8, "HSE06-D3(BJ)": 7.8, "rev-vdW-DF2": 8.4, "RPBE": 8.2, "ωB97M-V on a cluster": 7.1}, "spread_in_decades": 1.6}, {"celsius": 400, "log10_per_second": {"r²SCAN+rVV10": 8.4, "CCSD(T) on a cluster": 7.6, "HSE06-D3(BJ)": 8.4, "rev-vdW-DF2": 8.9, "RPBE": 8.8, "ωB97M-V on a cluster": 7.8}, "spread_in_decades": 1.3}]}]}, "notes": ["HSE06-D3(BJ)'s exact exchange is on VASP's coarser grid (PRECFOCK = Fast). "], "states": {"about": "All of these are r²SCAN+rVV10's, unless a key names another method. An atom's number is its place in the cell, and a bonded neighbour is any atom within about 1.3 times the sum of the covalent radii, which at a saddle can be a mere contact. Energies count from the surface before the step, with any arriving gas far away. An imaginary wavenumber is from DFT's curvature along a direction that the optimiser's model gave, so its size is roughly a lower limit. Stiff vibrations are the harmonic ones above 1300 cm⁻¹, of the atoms around the reacting bonds alone. A slab's gap and edges are those of the whole thin slab at its k-points, surface states and underside included, so they aren't the material's own. Where a molecule has no bound empty level, its LUMO is a state of its box. The dipole is the whole cell's, and is positive where its positive end is on top. Bader's charges are from VASP's smooth valence density, in basins that critic2 found, and in tests lay up to 0.23 e from those of our DFT code (about 6% of Si's, and 10% of H's). ", "in_order": [{"state": "the surface before the step", "is": "a minimum", "energy_eV": 0.0, "lengths_Å": {"H98–O104": 3.67, "O96–H98": 0.99, "Al100–O104": 1.69}, "stiff_vibrations_per_cm": [1311, 3224, 3804, 3919], "bonded_neighbours_Å": {"O96": "H98 0.99, Si72 1.67, Al100 1.88", "H98": "O96 0.99", "Al100": "O104 1.69, O97 1.72, O101 1.76, O96 1.88", "O104": "H105 0.95, Al100 1.69"}, "bader_charges_e": {"O96": -1.56, "H98": 0.71, "Al100": 2.49, "O104": -1.5}, "gap_eV": {"r²SCAN+rVV10": 5.74, "HSE06-D3(BJ)": 6.89}, "band_edges_from_the_vacuum_eV": {"r²SCAN+rVV10": {"highest_filled": -7.86, "lowest_empty": -2.13}, "HSE06-D3(BJ)": {"highest_filled": -8.81, "lowest_empty": -1.92}}, "dipole_e_Å": -0.66}, {"state": "the path's start", "is": "a minimum", "energy_eV": 0.25, "lengths_Å": {"H98–O104": 2.31, "O96–H98": 0.97, "Al100–O104": 1.7}}, {"state": "the saddle", "is": "a saddle", "energy_eV": 0.59, "lengths_Å": {"H98–O104": 1.29, "O96–H98": 1.2, "Al100–O104": 1.8}, "angles_deg": {"O96–H98–O104": 134, "Al100–O104–H98": 73}, "imaginary_wavenumber_per_cm": 966, "stiff_vibrations_per_cm": [1920, 3692, 3859], "bonded_neighbours_Å": {"O96": "H98 1.20, Si72 1.63, Al100 1.81", "H98": "O96 1.20, Al100 1.88", "Al100": "O97 1.69, O101 1.71, O104 1.80, O96 1.81, H98 1.88", "O104": "H105 0.96, Al100 1.80"}, "bader_charges_e": {"O96": -1.55, "H98": 0.64, "Al100": 2.49, "O104": -1.41}, "gap_eV": {"r²SCAN+rVV10": 6.08, "HSE06-D3(BJ)": 7.19}, "dipole_e_Å": -0.23}, {"state": "the path's end", "is": "a minimum", "energy_eV": 0.0, "lengths_Å": {"H98–O104": 0.97, "O96–H98": 2.66, "Al100–O104": 1.91}, "stiff_vibrations_per_cm": [1621, 3685, 3705, 3793], "bonded_neighbours_Å": {"O96": "Si72 1.58, Al100 1.68", "H98": "O104 0.97", "Al100": "O96 1.68, O97 1.70, O101 1.72, O104 1.91", "O104": "H105 0.97, H98 0.97, Al100 1.91"}, "bader_charges_e": {"O96": -1.63, "H98": 0.7, "Al100": 2.49, "O104": -1.34}, "gap_eV": {"r²SCAN+rVV10": 5.91, "HSE06-D3(BJ)": 6.72}, "dipole_e_Å": 0.31}, {"state": "the surface after the step", "is": "a minimum", "stiff_vibrations_per_cm": [3686], "bonded_neighbours_Å": {"O96": "Si72 1.60, Al100 1.65", "Al100": "O96 1.65, O97 1.68, O101 1.69"}, "bader_charges_e": {"O96": -1.62, "Al100": 2.46}, "gap_eV": {"r²SCAN+rVV10": 5.82, "HSE06-D3(BJ)": 6.93}, "band_edges_from_the_vacuum_eV": {"r²SCAN+rVV10": {"highest_filled": -7.86, "lowest_empty": -2.04}, "HSE06-D3(BJ)": {"highest_filled": -8.82, "lowest_empty": -1.89}}, "dipole_e_Å": -0.41}, {"state": "the leaving gas", "is": "a molecule of H₂O", "lengths_Å": {"H98–O104": 0.96}, "stiff_vibrations_per_cm": [1636, 3782, 3886], "bonded_neighbours_Å": {"H98": "O104 0.96", "O104": "H98 0.96, H105 0.96"}, "bader_charges_e": {"H98": 0.62, "O104": -1.24}, "homo_lumo_gap_eV": {"r²SCAN+rVV10": 7.19, "HSE06-D3(BJ)": 7.96}}]}, "structures": {"about": "Positions in Å of the reacting groups and the atoms that hold them, with the vacuum along +z. The slab is periodic in its plane, so two bonded atoms may be printed a cell apart. The minima and saddles are r²SCAN+rVV10's.", "the path's start": "Si72 8.22 6.57 14.76; O96 7.67 5.39 15.82; O97 7.35 2.68 16.19; H98 6.99 5.79 16.38; Al100 8.24 3.95 16.91; O101 9.93 3.68 16.70; O104 7.61 4.68 18.31; H105 7.70 4.40 19.22", "the saddle": "Si72 8.21 6.58 14.76; O96 7.98 5.36 15.81; O97 7.37 2.63 16.20; H98 7.64 5.61 16.93; Al100 8.35 3.88 16.78; O101 10.02 3.53 16.93; O104 7.60 4.93 18.03; H105 8.04 5.30 18.79", "the path's end": "Si72 8.25 6.49 14.75; O96 8.25 5.20 15.67; O97 7.41 2.59 16.22; H98 7.64 5.42 18.24; Al100 8.51 3.83 16.61; O101 10.14 3.40 16.93; O104 8.06 4.55 18.32; H105 8.84 4.64 18.89"}, "run_times": ["search for the lowest product with the learned potential PET-MAD and D3(BJ), 4 runs (105 to 114 atoms): 341 to 665 s each on 16 vCPUs (AMD EPYC, Intel Xeon).", "first guesses at the step's saddles with the learned potential PET-MAD and D3(BJ), 4 runs (105 to 114 atoms): 310 to 729 s each on 16 vCPUs (AMD EPYC, Intel Xeon).", "relaxations with a learned potential, and not DFT, 4 runs (102 to 109 atoms): 25 to 59 s each on one shared H100.", "checks of the proposed structures with the learned potential PET-MAD and D3(BJ), 5 runs (105 to 114 atoms): 43 to 138 s each on 8 vCPUs (AMD EPYC, Intel Xeon).", "search for the step's paths with the learned potential PET-MAD and D3(BJ) (105 atoms): 4,582 s on 16 vCPUs (AMD EPYC).", "searches for saddles and their ends with a learned potential, and not DFT, 3 runs (105 atoms): 18 to 142 s each on one shared H100.", "single points of a molecule or a capped cluster in HSE06-D3(BJ), ωB97M-V, r²SCAN+rVV10, in a triple-zeta basis, in PySCF, 5 runs (3 to 13 atoms): 9 to 76 s each on 8 vCPUs (Intel Xeon).", "CCSD(T) of a molecule or a capped cluster in a triple-zeta basis, with MP2 in a quadruple-zeta one, in PySCF, 5 runs (3 to 13 atoms): 5 to 122 s each on 8 vCPUs (AMD EPYC, Intel Xeon)."]}